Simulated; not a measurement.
{"formula": "KCrS2", "space_group": "R-3m", "property": "Bader charges", "method": {"name": "r²SCAN, with Bader's analysis of the density", "program": "our DFT code", "known_error": "In our tests on over 100 crystals, our DFT code's and VASP's mean charges of an element differed by 0.01 e in the median, and by about 0.3 e at most, in perchlorates, where our DFT code's match a calculation with all the electrons."}, "notes": ["A Bader charge is not an oxidation state: in a salt it's usually smaller, and in an alloy it also counts how the atoms share the space.", "Our own script averages the atoms' charges, and gives any maximum of the density on a bond between two like atoms of a non-metal or metalloid to those atoms.", "The remaining notes are on the crystal's structure and ground state.", "r²SCAN can choose the wrong magnetic order, or give one to a crystal that really has none."], "caution": "The crystal's structure or ground state is in some doubt; see the notes after the results.", "values": {"mean_charges_e": {"K": 0.79, "Cr": 1.43, "S": -1.11}, "mean_basin_volumes_Å3": {"K": 19.6, "Cr": 10.1, "S": 26.0}}, "structure": {"cell": {"a": 3.649, "c": 21.251}, "sites": [["K", "3a", 0, 0, 0], ["Cr", "3b", 0, 0, 0.5], ["S", "6c", 0, 0, 0.2261]], "relaxed_in": "r²SCAN", "starting_structure": "a measured one from the Crystallography Open Database"}, "ground_state": {"method": "r²SCAN", "program": "our DFT code", "energy_above_hull_meV_per_atom": 0, "magnetic_order": "ferromagnetic", "kind_of_order_is_decided_in_this_method": false}, "notes_on_the_results": {"notes": ["The remaining notes are on the crystal's structure and ground state.", "The magnetic order is undecided, since the lowest states are too close to rank with confidence.", "The gap depends on the order: in r²SCAN and on the same k-points, another state, with opposed spins and no net moment, has a gap that is 0.19 eV wider.", "Without a U, the gap in r²SCAN of a compound with moments on an open d shell can be several times too narrow."]}, "run_times": {"this_property": ["Our DFT code, r²SCAN single point with Bader charges (4 atoms, 512 k-points, spin-polarised): 17 s on 4 vCPUs (AMD EPYC)."]}}